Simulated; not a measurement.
{"formula": "Ti3BTe", "space_group": "P2_1/m", "property": "optical response and colour of a metal", "method": {"name": "r²SCAN", "program": "dft", "known_error": "In our tests on 21 metals, its reflectance near 633 nm missed the measured one by 4 percentage points in the median, but by 19 to 28 in copper, TiN and AuAl₂, and in an earlier test by 38 in VN."}, "notes": ["The spectrum is that of independent particles, without local fields or spin–orbit coupling. The free electrons' damping isn't calculated, but taken as 0.1 eV. The transitions between bands are smeared by 0.1 eV, and their lifetimes, which would smooth peaks and dips, are left out.", "A reflectance is a flat surface's at normal incidence, and the colour is that of its mirror reflection in daylight. They and ε are means over polarisations. The film is free-standing and has that mean ε, and the sunlight is AM1.5G. The sphere is far smaller than the wavelength, and a value for a range is a mean over photon energy.", "The lowest plasmon is taken as the first energy at which ε₁ rises through zero with an ε₂ under 2, or under 5 if that zero is sharp. The strongest peak of energy loss can lie far higher. Over 8 eV ε₁ often grazes zero, so the plasmon can be many eV wide, and another zero could have counted. Its energy hasn't been tested against measurement."], "values": {"unscreened_plasma_energy_of_free_electrons_eV": 2.75, "least_unscreened_plasma_energy_over_polarisations_eV": 2.27, "polarisation_of_plasmon_and_onset": "in the direction in which the crystal conducts best", "lowest_plasmon_eV": 19.3, "interband_onset_eV": null, "reflectance_percent": {"450 nm": 48, "550 nm": 49, "633 nm": 51, "650 nm": 51}, "permittivity_at_633_nm": {"ε1": 3.1, "ε2": 19}, "interband_ε2": {"0.5 eV": 61, "0.75 eV": 39, "1 eV": 28, "1.25 eV": 25, "1.5 eV": 24, "2 eV": 19, "3 eV": 15, "5 eV": 9.0}, "colour_CIELAB": {"L*": 76, "a*": 1, "b*": 1, "C*": 1}, "sunlight_absorbed_by_an_opaque_piece_percent": 46, "daylight_through_a_10_nm_film_percent": 25, "width_of_hyperbolic_range_eV": 0.0, "absorption_of_a_small_sphere_in_water_um2_per_um3": {"400 to 700 nm": 14, "700 to 1350 nm": 5.4}, "mean_interband_ε2_from_800_to_2500_nm": 33}, "structure": {"cell": {"a": 7.003, "b": 3.342, "c": 7.144, "beta": 113.67}, "sites": [["Ti", "2e", 0.017, 0.25, 0.2232], ["Ti", "2e", 0.3266, 0.25, 0.9113], ["Ti", "2e", 0.6938, 0.25, 0.4154], ["B", "2e", 0.0576, 0.25, 0.5654], ["Te", "2e", 0.6656, 0.25, 0.7887]], "relaxed_in": "r²SCAN", "starting_structure": "a calculated one from the Alexandria database"}, "ground_state": {"method": "r²SCAN", "program": "dft", "energy_above_hull_meV_per_atom": 87, "magnetic_order": "none"}, "notes_on_the_results": {"notes": ["The free electrons' plasma energy is 2.75 eV (3.3 along b, 2.5 at 4° from a and 2.3 nearly perpendicular to the ab plane). The plasmon is given for light polarised in the direction in which the crystal conducts best. That polarisation's ε₁ first rises through zero at 1.34 eV, but with an ε₂ of 20 that is too damped to count as a plasmon. The lowest zero that is sharp, or has little loss, is the plasmon at 19.30 eV.", "For light polarised in the direction in which the crystal conducts best, the ε₂ of the transitions between bands is already over 1 at 0.3 eV, the lowest energy that is looked at, so no onset is given. A clear window, in which it stays under 1 just above the plasmon, is looked for only where the plasmon lies under 5 eV.", "At 633 nm, depending on the polarisation, the reflectance runs from 49 to 52%, a contrast of 4 points by the unrounded values.", "The absorption of a small sphere of it in water has no strong, clear peak between 0.5 and 5 eV, but rises to 55 μm² per μm³ by 5 eV. The sphere's plasmon needs ε₁ near −3.5 and a small ε₂.", "From 2.81 eV to 3.60 eV, ε₁ is negative for one polarisation and positive for another, and that is the widest of several such stretches. But to count as hyperbolic it has to be larger in size than ε₂ in both, and no such range is 0.05 eV wide. Within that stretch it comes nearest at 3.36 eV, where ε is −1.4 + 14i at 10° from a and 1.4 + 13i along b."]}, "run_times": {"this_property": ["r²SCAN single point with independent-particle optics (10 atoms, 396 k-points, 198-point k-mesh for the optics, 133 bands, k·p interpolation between the k-points): 82 s on 4 vCPUs (Intel Xeon)."]}}